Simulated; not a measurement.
{"formula": "Ba3P2Se8", "space_group": "P2_1/c", "property": "point defect", "of": {"defect": "K on Ba's site", "site": ["Ba", "4e", 0.4231, 0.516, 0.3271]}, "method": {"name": "DD-RSH-CAM supercell at one k-point, with the atoms held where r²SCAN+rVV10 left them after a search in PBEsol, and corrected for its size", "program": "VASP 6.6.1, with our DFT code for the band gap and the permittivities, and pydefect 0.10.1 for the correction", "known_error": "Four deep acceptors' levels were 0.4 to 1.2 eV deeper than measured."}, "notes": ["Only the nearest neighbours are listed, so longer bonds may be left out.", "The remaining notes are on the crystal's structure and ground state.", "The gap in r²SCAN+rVV10 is typically 20 to 30% too narrow, by our tests."], "caution": "The crystal's structure or ground state is in some doubt; see the notes after the results.", "structure": {"cell": {"a": 18.019, "b": 6.888, "c": 12.241, "beta": 89.69}, "sites": [["Ba", "4e", 0.0783, 0.0083, 0.1478], ["Ba", "4e", 0.2545, 0.0682, 0.4719], ["Ba", "4e", 0.4231, 0.516, 0.3271], ["P", "4e", 0.1389, 0.5459, 0.3326], ["P", "4e", 0.3619, 0.0206, 0.1673], ["Se", "4e", 0.0695, 0.716, 0.8975], ["Se", "4e", 0.0908, 0.2309, 0.8927], ["Se", "4e", 0.1248, 0.5472, 0.1537], ["Se", "4e", 0.2486, 0.5856, 0.409], ["Se", "4e", 0.2513, 0.1429, 0.2005], ["Se", "4e", 0.3781, 0.7345, 0.0913], ["Se", "4e", 0.4199, 0.0098, 0.326], ["Se", "4e", 0.421, 0.2345, 0.0646]], "relaxed_in": "r²SCAN+rVV10", "starting_structure": "a calculated one from the Materials Project"}, "values": {"host_band_gap_eV": 2.45, "stable_charges": [0, -1], "further_charges_may_be_stable": true, "transition_levels": [{"charges": "0/-1", "above_valence_band_eV": 0.29, "below_conduction_band_eV": 2.16}]}, "ground_state": {"method": "r²SCAN+rVV10", "program": "our DFT code", "energy_above_hull_meV_per_atom": 7, "magnetic_order": "none"}, "notes_on_the_results": {"notes": ["Charges from +1 to −1 were calculated, in a supercell of 104 atoms whose images lie 13.8 Å apart. There, at one mean-value k-point, away from Γ, VASP relaxed ten defect structures with PBEsol, and then, with r²SCAN+rVV10, the best at each charge that the defect held. A relaxation stops, often at its first step in the second functional, once it is predicted to gain under 4 meV more in the first or 8 meV in the second, and that gain is counted. One that runs out of steps may have up to 50 meV left. The size correction (after Kumagai and Oba) uses a static permittivity of 11.2 to 13.6 by axis. Of three sites it is on the one that is lowest at a charge of −1, by 0.11 and 0.16 eV in PBEsol. Its other charges were started only there, and on another site its levels may differ.", "VASP then ran DD-RSH-CAM on two of the defect's structures and on the perfect cell, with the atoms held. Those are the states that were stable in r²SCAN or might become so, and the hybrid hasn't tested any other charge. The valence-band top is the perfect cell's highest level, moved by r²SCAN's step from its k-point to the true top, and the gap of 2.5 eV is DD-RSH-CAM's by our DFT code. DD-RSH-CAM's share of exact exchange falls from 100% at short range to 17% at long range, which is the inverse of the crystal's electronic permittivity, and is half way between at 0.4 Å.", "As the Fermi level rises through the gap, the defect's charge goes from 0 to −1. (0/−1) lies 0.29 eV above the valence-band top and 2.16 eV below the conduction-band bottom. No positive state was found to be stable in the gap (but no starting structure put a second hole into the first one's distortion).", "Counting from the valence-band top, the study from r²SCAN+rVV10's energies, in HSE06's gap of 2.0 eV, has (0/−1) at 0.28 eV. That puts (0/−1) 1.76 eV below HSE06's conduction-band bottom. That study's energy at a charge of 0 isn't plain r²SCAN's, whose self-interaction tends to spread a carrier. The trapped hole's energy is taken from its orbital, as calculated in the same structure without that carrier.", "At a charge of −1, it has 9 Se at 3.34 to 3.87 Å and 2 P at 3.90 to 4.06 Å, where Ba had 9 Se at 3.33 to 3.75 Å and 2 P at 3.88 to 4.09 Å. At a charge of 0, with one unpaired electron and 47% of the atoms' spin on one Se, it has 9 Se at 3.30 to 3.96 Å and 1 P at 3.76 Å, where Ba had 9 Se at 3.33 to 3.75 Å and 1 P at 3.88 Å.", "The remaining notes are on the crystal's structure and ground state.", "Learned potentials relaxed some other structures of this formula and put them higher, and DFT didn't calculate them, so one may still be lower."]}, "run_times": {"this_property": ["Our DFT code, r²SCAN DFPT permittivity and Born charges with their ground state (52 atoms, 12 k-points, further k-points of its own for the field's response): 3.9 min on 16 vCPUs (AMD EPYC).", "Our DFT code, RPA@r²SCAN dielectric matrix at one q-point with its ground state (52 atoms, 2 k-points, 6,338 empty bands, 100 eV screening cutoff): 69 min on 16 vCPUs (AMD EPYC).", "Our DFT code, DD-RSH-CAM single point (52 atoms, 4 k-points): 8.9 min on 32 vCPUs (AMD EPYC).", "Our DFT code, r²SCAN single point, 2 runs (52 atoms): 12 s (8 k-points) and 31 s (30 k-points) on 16 vCPUs (AMD EPYC).", "Our DFT code, r²SCAN single point with band energies, 3 runs (52 atoms): from 19 s (8 k-points, bands at 5 k-points) to 51 s (8 k-points, bands at 32 k-points) on 16 vCPUs (AMD EPYC), summing to 1.7 min.", "Our DFT code, HSE06 single point (52 atoms, 4 k-points): 7.3 min on 32 vCPUs (AMD EPYC).", "Our DFT code, r²SCAN DFPT Γ-point phonons, permittivity and Born charges with their ground state (52 atoms, 12 k-points, further k-points of its own for the field's response): 15 min on 16 vCPUs (AMD EPYC).", "pydefect, finite-size charge corrections, 19 runs: 2 to 5 s each on 4 vCPUs, summing to 50 s.", "Its runs, timed or not, include those on the perfect crystal, and the semilocal search for the defect's structures."]}}